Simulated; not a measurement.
{"formula": "BaSrVF6", "space_group": "P-31c", "property": "surface energy and band edges", "of": {"face": "(1 0 -1 0)", "termination": "Sr (out of SrVF2), with 2 F at 0.21 Å, VF2 (out of SrVF2) at 1.71 Å and 2 F at 3.23 Å beneath it as cut"}, "method": {"name": "r²SCAN+U (U = 1 eV on V) on a slab, with HSE06 for the band edges that are marked so", "program": "dft", "known_error": "Magnets with a gap are untested, and on ten faces of other crystals ionisation energies were on average 0.8 eV too low in r²SCAN and 0.4 eV off in HSE06, and up to 1.7 and 1.1 too low. No slab in those tests had a U."}, "notes": ["The slab was started in the crystal's magnetic order, and no other was tried at the face.", "The band edges are the crystal's own, and leave out the face's states in the gap.", "The moments are sizes, for each element's outermost atoms, however deep those lie. Each is within a sphere whose radius is about 0.4 of its atom's shortest bond, so a change in that bond at the face changes the value by that alone.", "The cut isn't flat, but goes round some atoms.", "The cut breaks 6.2 Ba–F (2.61 Å) and 6.2 Sr–F (2.41 Å) bonds per nm², for the two new faces together.", "With a U, the d or f electrons at a face may have several states, and no other was sought.", "The slab is bare and stoichiometric. A learned potential (PET-OMat) chose its cut and starting positions, from which r²SCAN+U relaxed it, with its middle held. A reconstruction may have been missed.", "The remaining notes are on the crystal's structure and ground state.", "In our tests on five chlorides and bromides, the gap in r²SCAN with a U was up to 1.5 eV too narrow. We have tested no fluoride, whose gap may be several eV too narrow.", "r²SCAN+U can choose the wrong magnetic order, or give one to a crystal that really has none."], "caution": "Some of these results are doubtful; see the notes after them.", "values": {"surface_energy_J_per_m2": 0.7, "ionisation_energy_eV": 2.2, "electron_affinity_eV": 0.12, "ionisation_energy_hse06_eV": 2.82, "electron_affinity_hse06_eV": -0.23, "filled_surface_states_above_valence_top_eV": 0.62, "tensile_surface_stress_averaged_over_directions_N_per_m": 0.2, "outer_atoms_move_out_from_slab_middle_A": {"Sr": -0.18}, "moment_within_spheres_of_topmost_atoms_μB": {"V": 2.27}, "their_moment_within_spheres_in_the_crystal_μB": {"V": 2.28}}, "structure": {"cell": {"a": 5.943, "c": 10.785}, "sites": [["Ba", "2b", 0, 0, 0], ["Sr", "2c", "1/3", "2/3", 0.25], ["V", "2d", "2/3", "1/3", 0.25], ["F", "12i", 0.0394, 0.3748, 0.6416]], "relaxed_in": "r²SCAN+U (U = 1 eV on V)", "starting_structure": "a calculated one from the Alexandria database", "slab": {"atoms": 54, "thickness_A": 15.4, "surface_cell": {"a": 5.94, "b": 10.79, "gamma": 90.0}}}, "ground_state": {"method": "r²SCAN+U", "program": "dft", "energy_above_hull_meV_per_atom": 101, "magnetic_order": "ferromagnetic", "kind_of_order_is_decided_in_this_method": false}, "notes_on_the_results": {"notes": ["Another cut of this face, which the learned potential puts about as low or lower, wasn't calculated to the end or failed a check.", "The remaining notes are on the crystal's structure and ground state.", "The magnetic order is undecided, since the lowest states are too close to rank with confidence.", "The gap depends on the order: in r²SCAN+U and on the same k-points, another state, with opposed spins and no net moment, has a gap that is 0.09 eV wider."]}, "run_times": {"this_property": ["The learned potential PET-OMat, first guess at the structure, which DFT may not use (18 atoms): 10 s on 4 vCPUs (Intel Xeon).", "The learned potential PET-OMat, screening and relaxations of candidate slabs, 4 runs: from 89 s (at most 96 atoms, 1 face) to 7.4 min (at most 96 atoms, 12 faces) on 16 vCPUs (AMD EPYC), summing to 18 min.", "r²SCAN+U relaxation in a fixed cell, 6 runs (6 k-points, spin-polarised, cell with vacuum): from 34 s (36 atoms, 8 steps) to 3.8 min (54 atoms, 10 steps) on 16 vCPUs, summing to 8.8 min.", "r²SCAN+U single point, 8 runs (spin-polarised): from 21 s (36 atoms, 8 k-points, cell with vacuum) to 1.8 min (54 atoms, 8 k-points, cell with vacuum) on 16 vCPUs, summing to 8.2 min.", "r²SCAN+U single point, 2 runs (18 atoms, spin-polarised): 61 s (40 k-points) and 82 s (56 k-points) on 4 vCPUs (Intel Xeon).", "r²SCAN+U single point with band energies, 2 runs (8 k-points, bands at 22 k-points, spin-polarised, cell with vacuum): 3.3 min (54 atoms) and 6.2 min (72 atoms) on 16 vCPUs.", "r²SCAN+U single point with band energies (18 atoms, 32 k-points, bands at 1 k-point, spin-polarised): 38 s on 4 vCPUs (Intel Xeon).", "HSE06 single point, 2 runs (spin-polarised): 39 s (18 atoms, 32 k-points) and 6.1 min (36 atoms, 6 k-points, cell with vacuum) on 16 vCPUs.", "Together these used 14 vCPU-hours.", "These runs were for 4 cuts of its faces together."]}}